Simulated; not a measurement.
{"formula": "LiSr2Be(B2O5)(BO3)", "space_group": "P2_1/c", "property": "lattice thermal conductivity", "of": {"temperature_K": 600}, "method": {"name": "the phonons' Boltzmann equation with three-phonon, four-phonon and isotope scattering, and wave-like tunnelling between branches, on forces from r²SCAN", "program": "The DFT code, phono3py 4.13 and FourPhonon 1.3, with our own scripts for the force constants", "known_error": "In our tests near 300 K, some in PBEsol, crystals that were too anharmonic for this method or had imaginary modes came out at 0.3 to 4 times the measured value."}, "notes": ["An element's sites are numbered in the order in which the structure lists them.", "Wavevectors q are in the reciprocal axes of the conventional cell.", "The remaining notes are on the crystal's structure and ground state.", "The gap in r²SCAN is typically 20 to 30% too narrow, by our tests."], "caution": "Some of these results are doubtful; see the notes after them.", "values": {"conductivity_W_per_m_K": null}, "structure": {"cell": {"a": 8.596, "b": 6.487, "c": 12.884, "beta": 106.9}, "sites": [["Li", "4e", 0.1256, 0.2291, 0.1709], ["Sr", "4e", 0.1409, 0.7444, 0.5728], ["Sr", "4e", 0.4644, 0.6063, 0.3424], ["Be", "4e", 0.1775, 0.5723, 0.8455], ["B", "4e", 0.0966, 0.5481, 0.294], ["B", "4e", 0.239, 0.2319, 0.4859], ["B", "4e", 0.4384, 0.1502, 0.3811], ["O", "4e", 0.0599, 0.5254, 0.7235], ["O", "4e", 0.1406, 0.0719, 0.4398], ["O", "4e", 0.151, 0.6907, 0.3776], ["O", "4e", 0.1913, 0.0093, 0.731], ["O", "4e", 0.2091, 0.1417, 0.0606], ["O", "4e", 0.3625, 0.5286, 0.8426], ["O", "4e", 0.384, 0.2291, 0.9568], ["O", "4e", 0.4407, 0.7344, 0.1518]], "relaxed_in": "r²SCAN", "starting_structure": "a measured one from the Crystallography Open Database"}, "ground_state": {"method": "r²SCAN", "program": "dft", "energy_above_hull_meV_per_atom": 1, "magnetic_order": "none"}, "notes_on_the_results": {"notes": ["The conductivity isn't settled, since at 600 K the calculated widths of its phonons are on average 12.4% of their frequencies, and we trust this perturbation theory only up to 8%. Without four-phonon scattering, whose calculated rates are unsure once they are so high, the mean width would be 6.3%. The fitted force constants give no imaginary phonon.", "The solution itself came to 0.97 W/(m K), as a mean over directions. That and the figures below may be far off, and count as no values. In our tests, crystals that were too anharmonic mostly came out at 0.4 to 0.9 times their measured conductivities, but CuI at 4 times. The force constants were fitted to the forces in 70 randomly displaced supercells, with Born charges found by perturbation theory with r²SCAN.", "By direction, the solution came to 0.99 W/(m K) along a, 1.02 along b and 0.93 along c, and its principal values are 0.87, 1.01 and 1.02. The lowest lies 25° from the normal to a and b.", "The heat capacity is 3.03 MJ/(m³ K). In displacements as large as classical thermal motion's, the cubic forces are 19% of the harmonic ones. The strongest bonds set that figure, which says little of a loosely held atom. Over all the modes, most of which carry little heat, the phonons' widths are on average 12.4% of their frequencies, and would be 6.3% without four-phonon scattering. Four-phonon collisions make 37% of the scattering of those that carry the heat.", "Half of the heat is carried by phonons below 44 cm⁻¹, and nine tenths below 411, in a spectrum that reaches 1492 and whose widest gap runs from 1015 to 1147. Half is carried by free paths of over 3.6 nm, in modes that hold 0.28% of the heat capacity. Half is carried by phonons that are faster than 2.9 km/s, and half by those that live longer than 1.2 ps. These medians follow whichever modes still carry the heat, so more scattering can raise them.", "By frequency, in steps of 100 cm⁻¹ from zero, the shares of the heat are 72, 10, 4, 3, 2, 1, 0 and 3%, with 4% above 800. By branch, counted from the lowest at each wavevector, the first 6 carry 29, 31, 3, 1, 1 and 1%, and the other 174 together 33%.", "These are the 8 modes with the largest shares of the heat on this mesh of 75 wavevectors, each with its number of equivalent wavevectors, its frequency, speed and lifetime, and their joint share: branch 2 at q = (0, 0, 1/3), ×2, 32 cm⁻¹, 3.5 km/s, 5.5 ps, 8.3%; branch 1 at q = (1/5, 0, 0), ×2, 26 cm⁻¹, 3.2 km/s, 7.2 ps, 7.3%; branch 1 at q = (0, 1/5, 1/3), ×4, 38 cm⁻¹, 2.9 km/s, 3.2 ps, 6.2%; branch 2 at q = (1/5, 0, 0), ×2, 27 cm⁻¹, 3.3 km/s, 4.9 ps, 5.6%; branch 2 at q = (1/5, 0, −1/3), ×2, 33 cm⁻¹, 3.2 km/s, 3.6 ps, 4.5%; branch 1 at q = (0, 1/5, 0), ×2, 33 cm⁻¹, 3.0 km/s, 2.9 ps, 3.9%; branch 2 at q = (0, 1/5, 0), ×2, 37 cm⁻¹, 3.3 km/s, 2.3 ps, 3.5%; branch 2 at q = (1/5, 1/5, 0), ×4, 45 cm⁻¹, 3.1 km/s, 1.3 ps, 2.7%. The modes nearest Γ also stand for the longer waves that the mesh misses, so their shares, and those of the lowest frequencies, depend on the mesh. The four-phonon rates are sampled at random, so the lifetime and share of a mode that is scattered mostly that way can be far off.", "It would be 20% higher without four-phonon scattering, 1% higher with one isotope of each element, and the same by relaxation times, which treat every collision as resisting the flow. Tunnelling between modes gives 75% of it, or 0.72 W/(m K), which is left out of the shares of the heat above. Our own correction for the longest sound waves, which phono3py's mesh samples poorly, gives 5% of the conductivity. In grains of 100 nm, whose walls scatter every phonon, it is 0.95 W/(m K), or 98% as much. That includes 0.72 W/(m K) of tunnelling, which was calculated again with the walls' scattering added to the modes' widths. Of the heat in those grains, tunnelling aside, half is carried below 46 cm⁻¹ and nine tenths below 479, and the lowest three branches carry 61%. With tunnelling, the conductivity within such a grain is 0.96 W/(m K) along a, 1.00 along b and 0.91 along c. Tunnelling isn't calculated again for the mean values without four-phonon scattering and with one isotope of each element, but is held at 0.72 W/(m K).", "By the fitted force constants, the lowest optical mode at Γ is 52 cm⁻¹, with 49% of its kinetic energy on O (17% on O6) and 44% on Sr (35% on Sr2); and the lowest mode of the waves that double the cell, at q = (0, 0, 1/2), is 43 cm⁻¹, with 50% of its kinetic energy on Sr (27% on Sr1 and 23% on Sr2) and 39% on O. A mode can be low because its atoms are heavy, so these shares needn't show which atom is held most loosely.", "At 600 K its phonons are strongly damped. Heat then also shifts their frequencies, which is left out, and can change the value by a third or more.", "A separate calculation of its harmonic spectrum, by frozen waves, found no imaginary mode at its own wavevectors."]}, "run_times": {"this_property": ["Drawing of randomly displaced supercells: 11 s on 4 vCPUs (AMD EPYC).", "r²SCAN single point, 74 runs: from 12 s (240 atoms, 1 k-point) to 3.0 min (300 atoms, 4 k-points) on 16 vCPUs, summing to 63 min.", "r²SCAN DFPT permittivity and Born charges with their ground state (60 atoms, 18 k-points, further k-points of its own for the field's response): 44 s on 16 vCPUs (Intel Xeon).", "phono3py and FourPhonon, phonon Boltzmann transport with three-phonon scattering and randomly sampled four-phonon processes, after a fit of force constants to given forces (60 atoms, 75 three-phonon q-points): 26 min on 32 vCPUs (AMD EPYC).", "Together these used 31 vCPU-hours."]}}